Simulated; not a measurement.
{"formula": "CsAuP", "space_group": "Cmce", "property": "refractive index and optical absorption", "method": {"name": "r²SCAN+rVV10 by independent particles, moved to HSE06's gap, without excitons, local fields, phonons or spin–orbit coupling", "program": "dft", "known_error": "In our tests on 54 crystals with direct gaps over 1.2 eV, it missed the refractive index measured below the gap by 3% on average, while Abbe numbers were about a quarter too high, and absorption near the edge was often only half the measured."}, "notes": ["Local fields, which are strong in a molecule or a molecular ion, would lower the index most along its bonds, and can halve the birefringence. If p, d or f levels of Au form a band edge, spin–orbit coupling mixes them, which can brighten a weak or forbidden transition, though not one that parity forbids, and can shrink the spread between polarisations.", "The onsets share the error of HSE06's gap. In our tests on 150 semiconductors to which it gave 1 to 4 eV, HSE06 missed the measured gap by 0.3 eV on average, and was up to about 1 eV too narrow in ionic ones.", "Coordinates of k are in the reciprocal axes of the conventional cell."], "caution": "Some of these results are doubtful; see the notes after them.", "structure": {"cell": {"a": 6.782, "b": 12.759, "c": 8.342}, "sites": [["Cs", "8f", 0, 0.15, 0.1212], ["Au", "8e", 0.25, 0.4169, 0.25], ["P", "8f", 0, 0.0823, 0.5493]], "relaxed_in": "r²SCAN+rVV10", "starting_structure": "a calculated one from the Alexandria database"}, "values": {"refractive_index_at_long_wavelengths": 2.63, "electronic_permittivity": 6.93, "refractive_index_at_589_nm": 3.2, "refractive_index_at_589_nm_by_polarisation": {"along a": 3.62, "along b": 2.62, "along c": 3.3}, "birefringence_at_long_wavelengths": 0.428, "birefringence_at_589_nm": 1.002, "abbe_number": null, "onset_of_direct_absorption_at_1_per_μm_eV": 1.99, "onset_above_band_gap_eV": 0.57, "onset_of_direct_absorption_at_10_per_μm_eV": 2.21, "direct_absorption_at_589_nm_per_μm": 4.2, "efficiency_of_an_ideal_solar_cell_0.5_μm_thick_by_direct_absorption_percent": 15.0}, "ground_state": {"method": "r²SCAN+rVV10", "program": "dft", "energy_above_hull_meV_per_atom": 0, "magnetic_order": "none"}, "notes_on_the_results": {"notes": ["Every transition is moved up by 0.45 eV, which makes the least direct gap 1.97 eV, as in HSE06. The band gap in HSE06 is 1.42 eV, and without phonons nothing is absorbed between the two.", "The transition across r²SCAN+rVV10's least direct gap, at a point near k = (0, 0.78, 0), is weak: its Kane energy 2|p|²/m is 0.04 eV, as a mean over polarisations (0.00 along a, 0.00 along b and 0.12 along c). The first transition at that point whose mean Kane energy is 1 eV or more lies 0.21 eV higher.", "Some polarisation reaches 1 per μm at 1.98 eV, and at 2.11 eV all of them do, a spread of 0.13 eV. By axis, it is first reached at 1.99 eV along a, 2.11 eV along b and 1.98 eV along c.", "Up to 9 eV, the mean ε₂, smoothed by 0.1 eV, has a peak of 10 at 4.1 eV.", "Light of 589 nm lies above the direct gap, so the index there is the real part of a complex one, which we haven't tested and which can change fast with the wavelength. The mean index rises by 0.0531 from 656 to 486 nm, for an Abbe number of 41.6, which doesn't count, since the crystal absorbs at or near those wavelengths.", "Sunlight (AM1.5G) offers 32.2 mA/cm² above the band gap of 1.42 eV, of which a film 500 nm thick on a mirror, with no reflection at its front, absorbs 14.9 by direct transitions. With only the radiative loss of a perfect absorber with that gap, a film's efficiency would be 15.0%. With so indirect a gap a real film also absorbs with a phonon's help, as silicon does, and could be far more efficient.", "Spin–orbit coupling, which is left out, narrows the least direct gap by 0.07 eV, and may move the onsets by as much.", "The remaining notes are on the crystal's structure and ground state.", "At its size, the gap in r²SCAN+rVV10 is typically 20 to 40% too narrow, by our tests, and can be under half the real one."]}, "run_times": {"this_property": ["HSE06 single point with band energies (12 atoms, 48 k-points, bands at 3 k-points): 30 s on 16 vCPUs (Intel Xeon).", "r²SCAN+rVV10 single point with independent-particle optics (12 atoms, 48 k-points, 130 bands, k·p interpolation between the k-points): 79 s on 4 vCPUs (Intel Xeon).", "r²SCAN+rVV10 single point with independent-particle optics (12 atoms, 48 k-points, 1 k-point for the optics, 23 empty bands): 52 s on 4 vCPUs (Intel Xeon).", "Together these used 17 vCPU-minutes."]}}